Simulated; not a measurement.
{"step": "SiF2I* → SiF2* + I*", "face": "C54-TiSi₂(131)", "about": "Part of a network of reactions for the thermal atomic layer deposition of TiSi2 on itself. The slab was cut from the crystal at rev-vdW-DF2's lattice (a = 4.805, b = 8.267, c = 8.541 Å), and is 7.5 Å thick, with its lowest 50% of atoms held and Si and Ti outermost. In rev-vdW-DF2 its surface energy is 10% above that of the lowest face that was tried, (111), at chemical potentials midway between those of the film's equilibria with its two neighbouring solids. In rev-vdW-DF2's tests of this slab with Cl, CO and an adatom, a finer k-mesh than the energies' moved an energy of adsorption by up to 0.01 eV (0.8%), a wider cell (where the site was the same) by 0.008 eV (0.5%), and more held layers by 0.01 eV (0.7%), where the percentages are of those energies' mean size. By rev-vdW-DF2's static energies this ending would take up more Si even at the film's Si-poor limit, so a lone fragment here binds to a face that would probably be partly covered. The film is taken to be this form of the crystal, though it may grow in another, or be amorphous.", "method": "Plane-wave PAW DFT in our DFT code. rev-vdW-DF2 made the structures and vibrations, from starts that learned potentials proposed, and r²SCAN+rVV10, optB88-vdW and RPBE are single points on those structures. optB88-vdW is close kin to rev-vdW-DF2, so their agreement shows little, and RPBE has no dispersion, so it binds large fragments too weakly. A star marks what is adsorbed. Each fragment is alone in its cell on a clean face, where a film that grows is crowded and rough. Energies are electronic, with no zero-point energy unless they say so. The slab is Ti24Si48, with its lowest 36 atoms held, in a cell of 1.11 nm² by 25 Å, with a dipole correction. Its k-mesh is 2×2 shifted for structures and 3×3 shifted for energies, which are extrapolated from a Gaussian smearing of 0.2 eV. Each energy had a search for lower electronic states. rev-vdW-DF2's also tested for a magnet, and the other methods have spin only where it found one. Wavenumbers are with the slab held still, so by the reduced mass the stretch of a bond to one of its atoms is too low, by up to about half where that atom is much the lighter. Reactants and products are each at their lowest found, and apart, from runs that aren't among those timed here. Atoms count as bonded within 1.22 times the sum of their covalent radii plus 0.1 Å, and hollows of different stacking aren't told apart.", "search": "The learned potential PET-MAD began 18 scans and 40 guesses with the bonds half made, and refined the lowest, which it also tried at 24 other places. Another learned potential climbed from 32 copies of the lowest tops. DFT tried 1 of the lowest paths, and a lower one may exist. Moves between sites and conformers are taken to be faster than the step. One calculator jumped between all these structures, which is the likely cause of any warning on its trajectory's energy.", "known_errors": ["Against 15 barriers of small molecules on Ru, Rh, Ir and NiAl, derived from measurements (three are those of functionals that match molecular beams, one of them RPBE), the mean absolute error was 0.41 eV (46% of the mean size) in rev-vdW-DF2, 0.50 (55%) in r²SCAN+rVV10, 0.35 (39%) in optB88-vdW and 0.16 (18%) in RPBE. On average rev-vdW-DF2 put the 7 from the gas 0.56 eV (77%) too low, the 5 splittings on the surface 0.29 eV (31%) too low and the 3 recombinations 0.28 eV (22%) too high. In rev-vdW-DF2, 29 differences between them of over 0.2 eV (0.87 on average) were 58% off, and 86% had the right sign. So rev-vdW-DF2 missed our pass mark (0.2 eV and 25%, with differences under 50% off and 85% right in sign). RPBE met it. Trends between faces are barely tested. No measured case had a halogen, a precursor or a large ligand, or was on Mo or a silicide.", "A random 162 steps were searched again on PET-MAD alone, about three times as hard and from another seed. In rev-vdW-DF2 its top was over 0.1 eV lower (about 14% of a typical barrier) in 24, and that much higher in 11. Only 10 of the lower ones were converged saddles that lead to the products, and those were at most 0.5 eV lower.", "As a test of the program alone, VASP made r²SCAN+rVV10 single points on the same structures for 1099 steps of smaller fragments without spin. Its barriers differed from our DFT code's by a mean 0.004 eV (0.6% of their mean size), and by at most 0.03."], "outcome": "The top is a saddle that was converged on DFT's forces, with a negative curvature along its mode. DFT relaxations from its two sides gave the structures before and after it. Those could stop at 0.05 eV/Å, so either may be a shelf and no true minimum.", "top_above_the_reactants_eV": {"rev-vdW-DF2": 0.03, "r²SCAN+rVV10": 0.05, "optB88-vdW": 0.02, "RPBE": 0.04, "range": "0.03 eV, of values near zero (0.03 eV without RPBE)"}, "reaction_energy_eV": {"rev-vdW-DF2": -0.42, "r²SCAN+rVV10": -0.6, "optB88-vdW": -0.44, "RPBE": -0.54, "range": "0.18 eV, 36% of their mean size (0.18 eV without RPBE)", "signs": "agree"}, "rates": {"about": "By transition-state theory, at kT/h over the highest in free energy of the top and the two sides, with no tunnelling, diffusion or count of equivalent paths. Where two fragments meet, a constant is per site, and is to be multiplied by both coverages. The adsorbate's atoms vibrate harmonically on a rigid slab, with imaginary modes and those under 50 cm⁻¹ raised to that, which understates the entropy of what is loosely bound.", "°C": [200, 300, 400], "forward": {"rev-vdW-DF2_zero_point_change_to_the_top_eV": -0.01, "rev-vdW-DF2_prefactor_over_the_top_at_300_°C_per_s": "3.5e+12", "log10_rate_constant_per_s": {"rev-vdW-DF2": [12.3, 12.4, 12.4], "r²SCAN+rVV10": [12.1, 12.2, 12.3], "optB88-vdW": [12.4, 12.4, 12.5], "RPBE": [12.1, 12.2, 12.3], "range": [0.3, 0.2, 0.2], "range_without_RPBE": [0.3, 0.2, 0.2]}}, "backward": {"rev-vdW-DF2_zero_point_change_to_the_top_eV": -0.01, "rev-vdW-DF2_prefactor_over_the_top_at_300_°C_per_s": "3.5e+12", "log10_rate_constant_per_s": {"rev-vdW-DF2": [7.8, 8.6, 9.2], "r²SCAN+rVV10": [5.7, 6.9, 7.8], "optB88-vdW": [7.8, 8.6, 9.2], "RPBE": [6.4, 7.5, 8.2], "range": [2.1, 1.7, 1.4], "range_without_RPBE": [2.1, 1.7, 1.4]}}}, "in_rev-vdW-DF2": {"apart": {"SiF2I*": "Si to 2 Ti; F to 1 Ti; I to 1 Ti", "SiF2*": "F to 1 Ti; Si to 3 Si and 2 Ti", "I*": "I to 1 Ti"}, "along_the_path": {"before": {"eV_against_the_top_on_the_structures_mesh": -0.03, "parting_Si2–I4_Å": 2.83, "bonded": "Si to 2 Ti; F to 1 Ti; I to 1 Ti"}, "top": {"eV_against_the_top_on_the_structures_mesh": 0.0, "parting_Si2–I4_Å": 3.27, "bonded": "Si to 2 Ti; F to 1 Ti; I to 1 Ti"}, "after": {"eV_against_the_top_on_the_structures_mesh": -0.11, "parting_Si2–I4_Å": 4.66, "bonded": "Si to 1 Si and 2 Ti; F to 1 Ti; I to 1 Ti"}}, "at_the_top": {"bonds_to_the_slab_Å": {"Si2–Ti(s)": [2.45, 2.94], "F3–Ti(s)": [2.1], "I4–Ti(s)": [2.73]}, "own_bonds_Å": {"F1–Si2": 1.6, "Si2–F3": 1.75}, "bader_charge_e": -0.83, "bader_charges_e": {"F1": -0.85, "Si2": 1.35, "F3": -0.85, "I4": -0.47}, "work_function_eV": {"clean": 4.38, "with_it": 5.0}, "d_band_centre_of_the_bonded_atoms_when_clean_eV": 1.04, "largest_move_of_a_slab_atom_Å": 0.14, "wavenumbers_cm-1": "57i 38 53 96 110 130 174 192 241 367 531 847", "structure_Å": "F1 0.00 0.00 3.21; Si2 -0.49 0.32 1.72; F3 -0.89 2.00 1.99; I4 -3.62 -0.07 2.57; Ti(s) -0.01 -0.34 -0.59; Ti(s) -0.95 2.66 0.01; Ti(s) -4.55 -0.58 0.06"}}, "run_times": ["a search for a fragment's poses with the learned potential PET-MAD (76 atoms): 418 s on 16 vCPUs (Intel Xeon).", "a search for a step's saddles with the learned potential PET-MAD (76 atoms): 298 s on 16 vCPUs (AMD EPYC).", "rev-vdW-DF2 search for a saddle and its ends in our DFT code, with the learned potential PET-MAD choosing the steps (76 atoms): 173 s on 16 vCPUs (AMD EPYC).", "rev-vdW-DF2 relaxation of a slab in our DFT code (72 atoms): 31 s on 16 vCPUs (AMD EPYC).", "rev-vdW-DF2 single point on a slab in our DFT code, with a search for lower electronic states, 3 runs (72 to 76 atoms): 14 to 344 s each on 16 vCPUs (AMD EPYC, Intel Xeon).", "r²SCAN+rVV10 single point on a slab in our DFT code, with a search for lower electronic states, 2 runs (72 to 76 atoms): 104 to 119 s each on 16 vCPUs (AMD EPYC).", "optB88-vdW single point on a slab in our DFT code, with a search for lower electronic states, 2 runs (72 to 76 atoms): 31 to 44 s each on 16 vCPUs (AMD EPYC).", "RPBE single point on a slab in our DFT code, with a search for lower electronic states, 2 runs (72 to 76 atoms): 40 to 67 s each on 16 vCPUs (AMD EPYC, Intel Xeon).", "searches for saddles and their ends with a learned potential, and not DFT (76 atoms): 18 s on one shared H100.", "rev-vdW-DF2 force constants of an adsorbate by finite differences in our DFT code (76 atoms): 477 s on 16 vCPUs (Intel Xeon)."]}